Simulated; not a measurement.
{"formula": "SrAl2Si2O8", "space_group": "C2/c", "property": "core-level binding energy in X-ray photoemission", "of": {"line": "O 1s"}, "method": {"name": "HSE06 without the valence electrons' spin–orbit coupling, with a core electron taken out of one atom in a supercell of 52 atoms, and the valence electrons relaxed (ΔSCF)", "program": "dft", "known_error": "In our tests without moments, this calculation in HSE06 missed 25 measured lines of B to Ti by 0.45 eV on average, mostly on the low side."}, "notes": ["The hole leaves the supercell charged. The DFT code adds 0.91 eV for its periodic images, with the electrons' permittivity of 2.5 that it gives in r²SCAN.", "Counted from the valence band's top, an energy tells as much of that top as of the atom's charge, and a spectrum that is counted from the Fermi level would lie higher.", "The sites of O are numbered as the structure lists them, and a value without a site is the mean over its atoms.", "The energies are the calculation's own, with no measured line to set their scale. In the supercell, the DFT code's search for a lower state of the electrons was off. Satellites, vibrations and surfaces are left out.", "The remaining notes are on the crystal's structure and ground state.", "A real form can lie above another if it is made at high pressure or temperature. DFT can also misrank two forms, as r²SCAN puts rutile above anatase, and hcp Co above bcc.", "The gap in r²SCAN is typically 20 to 30% too narrow, by our tests."], "values": {"binding_energy_from_the_valence_band_top_eV": 527.43, "binding_energy_from_the_valence_band_top_by_site_eV": {"O1": 527.37, "O2": 527.4, "O3": 527.59, "O4": 527.26, "O5": 527.29, "O6": 527.35, "O7": 527.43, "O8": 527.75}, "counted_from": "the valence band's top"}, "structure": {"cell": {"a": 13.088, "b": 13, "c": 8.405, "beta": 99.95}, "sites": [["Sr", "8f", 0.1847, 0.2473, 0.202], ["Al", "8f", 0.0799, 0.3704, 0.5231], ["Al", "8f", 0.1332, 0.0728, 0.8863], ["Si", "8f", 0.0786, 0.1371, 0.5126], ["Si", "8f", 0.1416, 0.4237, 0.8992], ["O", "8f", 0.0461, 0.1319, 0.9948], ["O", "8f", 0.0545, 0.3742, 0.9923], ["O", "8f", 0.1078, 0.25, 0.4473], ["O", "8f", 0.1196, 0.0593, 0.3876], ["O", "8f", 0.1318, 0.4532, 0.3952], ["O", "8f", 0.1386, 0.1242, 0.6969], ["O", "8f", 0.1437, 0.3754, 0.7224], ["O", "8f", 0.2498, 0.3785, 0.0042]], "relaxed_in": "r²SCAN", "starting_structure": "a calculated one from the Materials Project"}, "ground_state": {"method": "r²SCAN", "program": "dft", "energy_above_hull_meV_per_atom": 9, "magnetic_order": "none"}, "notes_on_the_results": {"notes": ["The same calculation in plain r²SCAN gives a mean of 528.96 eV. Part of that difference is the core's own, and alike in all of the element's crystals.", "The remaining notes are on the crystal's structure and ground state.", "The crystal lies 9 meV per atom above another structure of this formula, one from OQMD in space group P2_1/c."]}, "run_times": {"this_property": ["HSE06 single point (52 atoms, 9 k-points): 35 s on 16 vCPUs (AMD EPYC).", "r²SCAN DFPT permittivity and Born charges with their ground state (52 atoms, 18 k-points, further k-points of its own for the field's response): 41 s on 16 vCPUs (AMD EPYC).", "pydefect, image-charge correction: 2 s on 4 vCPUs (AMD EPYC).", "HSE06 ΔSCF core-level binding energy from a ground state and a spin-polarised core-hole run, 8 runs (52 atoms, 9 k-points): 18 to 27 min each on 16 vCPUs (AMD EPYC), summing to 2.9 h.", "r²SCAN single point (52 atoms, 9 k-points): 16 s on 4 vCPUs (AMD EPYC).", "r²SCAN ΔSCF core-level binding energy from a ground state and a spin-polarised core-hole run, 8 runs (52 atoms, 9 k-points): 39 to 59 s each on 16 vCPUs (AMD EPYC), summing to 6.9 min.", "Together these used 48 vCPU-hours."]}}